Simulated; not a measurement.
{"formula": "CsCaHCl2", "space_group": "P4/mmm", "property": "orbital make-up of the electronic states", "method": {"name": "r²SCAN+rVV10, with Löwdin's projections of the states", "program": "our DFT code", "known_error": "In our tests on 61 crystals, our DFT code and VASP agreed within 0.05 eV on a centre and 1 point on a share nine times in ten, but another choice of orbitals often changes a share by 10 to 60% of itself, and typically moves a centre by 0.1 eV, or by 0.3 for an early metal's d and 0.7 for a metal's p."}, "notes": ["Our DFT code projects the states on free atoms' orbitals, made orthogonal by Löwdin's method, and our own script averages over energy, so counts and shares are approximate.", "A shell's centre is the mean energy of the middle 80% of its filled states, over all its element's atoms, and its marks are the means around their 10% and 90% points. Its count includes its share of the bonds, so a formally empty shell has one too.", "Energies are from the valence-band top, and states are counted down to −12 eV, or −17 for Cs 5p and Cl 3p. A shell may have gaps between its marks, so its centre is a mean and needn't be a level. Weight in a distant band can pull a mark far out, and the centre too.", "The shares of the highest filled and the lowest empty state are means over any states that are degenerate with them. Those within 0.3 eV can differ, since a flatter band nearby can outweigh that state.", "The rest of the states lies in shells that aren't named, such as most elements' outer s, or in no orbital, as between the atoms. Most metals' empty p shells aren't projected on, so their neighbours' counts and shares take in part of that weight.", "The empty d shell of Ca is projected on for the shares, and not for the counts.", "The empty d shell of Cs isn't projected on, so the other atoms' shares take in part of that weight.", "The d shell of Ca is wide enough to take in part of the neighbours' states, so its weight in the filled states can be too high.", "These states are calculated without spin–orbit coupling, which would split Cs 5p.", "The remaining notes are on the crystal's structure and ground state.", "The gap in r²SCAN+rVV10 is typically 20 to 30% too narrow, by our tests."], "structure": {"cell": {"a": 5.488, "c": 4.457}, "sites": [["Cs", "1a", 0, 0, 0], ["Ca", "1d", 0.5, 0.5, 0.5], ["H", "1c", 0.5, 0.5, 0], ["Cl", "2e", 0, 0.5, 0.5]], "relaxed_in": "r²SCAN+rVV10", "starting_structure": "a calculated one from the Alexandria database"}, "values": {"filled_shells": {"Cs 5p": {"electrons_per_atom": 6.0, "centre_eV": -7.77, "lower_mark_eV": -8.0, "upper_mark_eV": -7.4}, "H 1s": {"electrons_per_atom": 1.7, "centre_eV": -0.82, "lower_mark_eV": -1.6, "upper_mark_eV": -0.3}, "Cl 3p": {"electrons_per_atom": 5.8, "centre_eV": -3.06, "lower_mark_eV": -3.8, "upper_mark_eV": -2.6}}, "shares_within_0.3_eV_of_the_valence_band_top_percent": {"H 1s": 81, "Cl 3p": 9, "Ca 3d": 2, "the rest": 8}, "shares_within_0.3_eV_of_the_conduction_band_bottom_percent": {"Ca 3d": 80, "Cl 3p": 1, "the rest": 19}, "shares_of_the_highest_filled_state_percent": {"H 1s": 77, "Cl 3p": 13, "the rest": 9}, "shares_of_the_lowest_empty_state_percent": {"Ca 3d": 81, "the rest": 19}}, "ground_state": {"method": "r²SCAN+rVV10", "program": "our DFT code", "energy_above_hull_meV_per_atom": 49, "magnetic_order": "none"}, "notes_on_the_results": {"notes": ["The highest energy at which Cs 5p holds most of the states is −7.56 eV, and the next band begins 3.10 eV above that."]}, "run_times": {"this_property": ["Our DFT code, r²SCAN+rVV10 single point with density of states, 2 runs (5 atoms, 150 k-points, 1,300-point k-mesh for the density of states): 22 s each on 4 vCPUs (Intel Xeon).", "Of these, the runs added for the analysis of the shells (methods run: r²SCAN+rVV10) used 88 vCPU-seconds.", "Of these, the runs added for the analysis of the band edges (methods run: r²SCAN+rVV10) used 88 vCPU-seconds.", "A calculation may also rest on runs that weren't added for it."]}}